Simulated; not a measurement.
{"formula": "Rb2PbMnI6", "space_group": "R-3", "property": "magnetic ground state among collinear orders", "method": {"name": "r²SCAN+U+rVV10 (U = 1.7 eV on Mn)", "program": "dft", "known_error": "On oxides and halides with a U in our tests, it told rightly whether a magnet has a net moment or is an antiferromagnet in 158 of 184, missed measured ordered moments by 0.3 μB on average, and gave an order to 10 of 11 that really have none. Its competing phases and elements may have used any of our builds. Put on one zero, their energies agreed within 0.13 meV per atom in nine of ten, but about one magnetic run in fifty ended in another state."}, "notes": ["The moments are spins alone, and a site's is that within a sphere whose radius is about 0.4 of its atom's shortest bond.", "The values with spin–orbit coupling rest on a further run, with no atom moved and the spins started along c. All the others leave it out.", "In our tests on five chlorides and bromides, the gap in r²SCAN with a U was up to 1.5 eV too narrow.", "With spin–orbit coupling a gap in r²SCAN+U+rVV10 is usually too narrow, so it needn't be nearer the real one than the gap without."], "caution": "Some of these results are doubtful; see the notes after them.", "values": {"magnetic_order": "antiferromagnetic", "kind_of_order_is_decided_in_this_method": true, "net_moment_μB_per_formula_unit": 0.0, "site_moments_μB": {"Mn": [4.61, -4.61]}, "with_spin_orbit": {"sizes_of_spin_moments_μB": {"Mn": 4.61}}, "without_it_on_the_same_k_points": {"sizes_of_spin_moments_μB": {"Mn": 4.61}}, "list_of_orders": [{"order": "the ground state's order (spins opposed in 1/3 of the Mn–Mn pairs at 8.27 Å)", "energy_meV_per_magnetic_atom": -7.9}, {"order": "spins opposed in all of the Mn–Mn pairs at 8.27 Å", "energy_meV_per_magnetic_atom": -7.8}, {"order": "spins opposed in 2/3 of the Mn–Mn pairs at 8.27 Å", "energy_meV_per_magnetic_atom": -0.3}, {"order": "parallel spins", "energy_meV_per_magnetic_atom": 0}]}, "structure": {"cell": {"a": 8.549, "c": 19.907}, "sites": [["Rb", "6c", 0, 0, 0.2585], ["Pb", "3a", 0, 0, 0], ["Mn", "3b", 0, 0, 0.5], ["I", "18f", 0.0207, 0.4329, 0.2485]], "relaxed_in": "r²SCAN+U+rVV10 (U = 1.7 eV on Mn)", "starting_structure": "a calculated one from the Alexandria database"}, "ground_state": {"method": "r²SCAN+U+rVV10", "program": "dft", "energy_above_hull_meV_per_atom": 43}, "notes_on_the_results": {"notes": ["By their coarse meshes of k-points, the list's energies can be several meV off.", "Spins are opposed in 1/3 of the Mn–Mn pairs at 8.27 Å and in 2/3 at 8.55 Å. The spins form alternating (101) layers, 6.9 Å apart. With its spins parallel, the net moment is 5.00 μB per formula unit, which counts the spin outside the spheres too.", "This is the lowest state found from four collinear starts. The list's distances and energies, per Mn, are from rougher runs with fewer k-points, on the structure relaxed from parallel spins. With the full k-points, and relaxed only where that promised a gain, this state lies 2.9 meV per Mn below parallel spins. Relaxing this order promised next to no gain, so its structure is the one to which the parallel start relaxed.", "The ground state's band edges weren't searched for again with spin–orbit coupling, so its gap with that may be too wide."]}}